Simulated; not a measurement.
{"formula": "InTiI4", "space_group": "C2/m", "property": "band gap", "method": {"name": "HSE06, without phonons or spin–orbit coupling, but for the values that name the coupling", "program": "dft", "known_error": "In our tests on 44 magnetic insulators of 3d metals, HSE06 missed the measured gap, mostly an edge of absorption, by 0.7 eV on average, and was usually too wide."}, "notes": ["Whether the gap is direct is judged in the zone of the magnetic cell, which is twice as large as the crystal's primitive cell and folds its bands.", "HSE06 can hold up moments and open a false gap in a compound that is really a metal, as many with one d electron or a mixed valence are.", "That is with the moments along c, and is only an estimate, since a magnet's band edges may be other states in the two methods.", "The remaining notes are on the crystal's structure and ground state.", "r²SCAN+U+rVV10 can choose the wrong magnetic order, or give one to a crystal that really has none.", "A U can give moments to a compound with one d electron that really has none, as it does the metal SrVO₃, and VO₂, whose ions really pair."], "structure": {"cell": {"a": 13.558, "b": 4.203, "c": 8.297, "beta": 105.49}, "sites": [["In", "2a", 0, 0, 0], ["Ti", "2d", 0, 0.5, 0.5], ["I", "4i", 0.1191, 0, 0.4074], ["I", "4i", 0.3653, 0, 0.1816]], "relaxed_in": "r²SCAN+U+rVV10 (U = 1.4 eV on Ti)", "starting_structure": "a calculated one from the Alexandria database"}, "values": {"band_gap_eV": 1.1, "gap_type": "indirect", "least_direct_gap_eV": 1.41, "band_gap_with_spin_orbit_eV": 1.03, "sizes_of_the_largest_moments_within_atomic_spheres_μB": {"Ti": 0.96}}, "ground_state": {"method": "r²SCAN+U+rVV10", "program": "dft", "energy_above_hull_meV_per_atom": 39, "band_gap_eV": 0.59, "band_gap_with_spin_orbit_eV": 0.52, "magnetic_order": "antiferromagnetic"}, "notes_on_the_results": {"notes": ["The gap with spin–orbit coupling is HSE06's, less the 0.07 eV that the coupling takes from the gap in r²SCAN+U+rVV10 on this structure."]}, "run_times": {"this_property": ["HSE06 single point with band energies (12 atoms, 25 k-points, bands at 6 k-points, spin-polarised): 92 s on 16 vCPUs (Intel Xeon)."]}}